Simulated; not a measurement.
{"material": "amorphous In₂O₃", "defect": "C in place of O", "method": "These results are calculated by density functional theory, in the hybrid HSE06 unless a key names another functional. The film is modelled by 6 periodic cells, with no surface, which were chosen from 8 for a low energy and a wide gap. First the learned potential PET-MAD-S 1.6 quenched them from the melt at about 60 K/ps, with springs to keep hot anions from pairing. r²SCAN then aged each by keeping whichever of over 100 local disturbances lowered it, and r²SCAN+rVV10 relaxed it to zero stress. Plain r²SCAN then relaxed its atoms once more. Each site is a random O atom of a cell. The film only relaxes about the defect, and isn't melted or annealed with it, so an impurity that was there during growth may be bonded otherwise. Our plane-wave PAW DFT code relaxed each charge at fixed volume and spin, first in r²SCAN (500 eV) from distorted starts and from the neighbouring charges' structures, and then in HSE06 (450 eV) from the best of those, at the k-point (¼, ¼, ¼), with Γ too for the band edges. Spin–orbit coupling and zero-point motion are left out. Charged cells have Kumagai and Oba's correction, and vertical levels that of Gake et al., both in our own code, with the film's dielectric constants from perturbation theory in r²SCAN, at Γ in one to three of its cells. A carrier that is trapped away from the defect gets a point charge of its own, even in a neutral cell. Where such a neutral has one pair and no spin, the defect's point charge is shifted by the dipole of the ions' moves. With a distant carrier the correction is rough, and can be off by more than the error stated below.", "known_error": "In our tests, mostly on vacancies, H and main-group guests in oxides and nitrides, a site's thermodynamic level in HSE06 moved by 0.05 eV in VASP at the same structures (root mean square), by 0.2 in a cell four times as large, and by 0.2 with 60% more starts, which moved a mean of six sites by 0.1. Most hardly moved, and a few by 1 eV or more. Those starts moved HSE06's vertical levels by 0.4 eV, and formation energies in both HSE06 and r²SCAN by 0.2, apart from two sites in Si₃N₄. Where we compared them, HSE06's gaps of such cells lay from about 1.5 eV under measured ones (SiO₂ and AlN) to about 1 over (Nb₂O₅), so whether a level near an edge is in a real film's gap isn't settled.", "check_against_measurements": "In HSE06, eleven vertical levels in amorphous oxides were 0.9 eV from measured absorption, photoemission and detrapping energies (root mean square), which misses our bar of 0.6, though an absorption also has the attraction that these leave out. The error in a change was 1.2 eV, against 2.1 for predicting none. HSE06's thermodynamic levels in two silicate glasses failed against redox potentials in melts: under 80% of pairs were in order, and changes were worse than predicting none. A melt compensates each charge and these cells don't, and the errors follow the defect's charge, by about 1 eV for each unit.", "definitions": "A level is the Fermi level at which two relaxed charges are equal in energy, whatever barrier lies between them. A vertical level keeps the atoms of its first charge, and has no attraction between electron and hole. Each method's edges are its own highest filled and lowest empty levels of the same cell with nothing added. They can be tail states, and they and the film's own traps can lie on the miscoordinated atoms that a fast quench leaves. U is the level at which a charge gains an electron less that at which it loses one. It is given only at sites where every carrier is on or beside the defect, so its mean needn't be the difference of the mean levels. A carrier counts as spread if under about half of it lies in a sphere of 15 atoms' volume. So small a cell can't hold a shallow, hydrogen-like state. A state with no unpaired electron is spin-restricted. Each method has its own state of each charge, which is the lowest that it found before any correction, except that one with a spread carrier has to be 0.7 eV lower to count, and one with a carrier trapped elsewhere 0.5 eV. Charges that weren't tried can be lower, as the film itself can trap further carriers. A bond is any contact within 0.45 Å of the covalent radii's sum that no third atom bridges at over 80°. But two cations, or two anions, that have two N or O neighbours in common count as bonded only if they share a filled orbital near the gap. Formation energies have the Fermi level at the method's own valence edge, and exchange atoms with graphite and O₂ molecules. They leave out what the glass itself gained, where undoing the defect shows a gain. An atom's spin or share is that in its Voronoi cell. Where a state lists contacts between the film's cations, two that have an N or O neighbour in common appear only if they share a filled orbital near the gap. A real bond can be missing from that list.", "charges_tried": ["+2", "+1", "0", "−1", "−2"], "site": "3 of 6", "place_angstrom": [0.36, 3.59, 6.43], "bonds_of_the_O_that_was_there_in_r2scan": "In at 2.12, In at 2.12, In at 2.22, In at 2.25 Å", "the_host_cells_atoms_by_number_of_bonds_in_r2scan": {"In": {"5": 12, "6": 27, "7": 3}, "O": {"3": 9, "4": 54}}, "structure_before_relaxing_made_from_the_r2scan_host": {"lattice_angstrom": [[11.157, -0.24, 0.018], [-0.244, 11.034, -0.193], [0.017, -0.194, 11.084]], "positions_angstrom": {"In1": [0.47, 8.95, 3.51], "In2": [3.55, 8.64, 10.26], "In3": [1.09, 5.48, 7.4], "In4": [9.21, 4.5, 9.95], "In5": [7.95, 6.46, 6.85], "In6": [1.01, 10.67, 9.83], "In7": [0.74, 6.39, 1.38], "In8": [0.86, 4.03, 4.41], "In9": [8.56, 1.21, 9.35], "In10": [11.67, 1.39, 7.48], "In11": [6.11, 6.5, 10.21], "In12": [6.25, 3.25, 8.93], "In13": [3.61, 3.58, 2.26], "In14": [5.99, 6.28, 3.59], "In15": [4.14, 3.35, 5.49], "In16": [9.55, 10.64, 0.84], "In17": [5.46, 0.88, 3.47], "In18": [9.49, 3.65, 6.98], "In19": [9.84, 6.18, 4.03], "In20": [6.58, 3.97, 1.04], "In21": [2.51, 0.36, 5.22], "In22": [7.52, 0.49, 6.23], "In23": [6.46, 9.7, 0.56], "In24": [8.75, 7.3, 1.02], "In25": [5.17, 8.95, 5.55], "In26": [7.95, 8.87, 3.91], "In27": [1.12, 2.9, 10.88], "In28": [4.37, 0.89, 0.36], "In29": [7.74, 9.24, 8.67], "In30": [1.61, 0.7, 2.09], "In31": [5.0, 0.0, 8.32], "In32": [10.63, 7.41, 9.22], "In33": [3.22, 5.49, 10.63], "In34": [4.6, 6.03, 7.37], "In35": [2.7, 6.57, 4.72], "In36": [7.37, 3.56, 4.64], "In37": [2.17, 9.01, 7.15], "In38": [3.51, 8.71, 2.14], "In39": [9.76, 3.06, 2.04], "In40": [10.11, 0.87, 4.12], "In41": [3.2, 2.87, 8.47], "In42": [10.21, 9.56, 6.38], "O43": [4.48, 7.74, 3.77], "O44": [10.48, 7.41, 2.28], "O45": [2.34, 7.29, 11.41], "O46": [11.59, 2.15, 3.17], "O47": [0.45, 10.48, 7.79], "O48": [2.77, 2.06, 6.6], "O49": [2.87, 4.49, 3.97], "O50": [7.67, 5.64, 0.16], "O51": [9.03, -0.25, 7.83], "O52": [0.63, 6.06, 5.23], "O53": [3.76, 10.48, 6.22], "O54": [8.0, 10.67, 10.46], "O55": [8.98, 1.17, 2.35], "O56": [1.64, 1.67, 9.26], "O57": [5.71, 4.85, 5.12], "O58": [0.26, 1.12, 0.41], "O59": [8.79, 10.46, 4.99], "O60": [6.82, 1.4, 8.03], "O61": [1.27, 7.44, 8.21], "O62": [9.19, 7.98, 7.71], "O63": [7.86, 4.43, 8.14], "O64": [9.8, 8.12, 4.79], "O65": [3.57, 1.82, 3.9], "O66": [5.04, 8.04, 0.63], "O67": [2.92, 9.96, 8.8], "O68": [5.2, 10.19, 10.09], "O69": [8.83, 2.22, 5.49], "O70": [5.4, 2.26, 1.7], "O71": [1.91, 7.46, 2.98], "O72": [3.68, 7.68, 6.34], "O73": [5.12, 5.07, 2.12], "O74": [2.73, 2.16, 1.0], "O75": [2.94, 5.16, 6.44], "O76": [2.05, 4.72, 1.01], "O77": [7.92, 3.87, 2.69], "O78": [4.59, 1.72, 9.54], "O79": [6.85, 7.59, 5.31], "O80": [4.83, 3.87, 7.57], "O81": [2.47, 10.46, 0.33], "O82": [7.9, 6.83, 2.96], "O83": [4.1, 6.83, 9.28], "O84": [-0.35, 10.62, 2.59], "O85": [10.3, 5.34, 8.24], "O86": [6.23, 9.78, 7.26], "O87": [6.24, 10.34, 4.36], "O88": [10.07, 2.36, 8.57], "O89": [10.81, 4.73, 2.88], "O90": [7.68, 2.82, 10.48], "O91": [2.0, 4.4, 9.26], "O92": [10.4, 3.61, 0.18], "O93": [8.73, 5.08, 5.48], "O94": [10.6, 9.11, 10.46], "O95": [6.38, 6.82, 8.09], "O96": [7.57, 8.02, 10.38], "O97": [6.04, 2.02, 5.14], "O98": [8.12, 9.28, 1.8], "O99": [5.14, -0.52, 1.96], "O100": [1.11, 9.32, 5.44], "O101": [5.18, 4.52, 10.42], "O102": [0.42, 0.77, 5.58], "O103": [10.32, 6.18, 10.9], "O104": [2.32, 10.29, 3.16], "C105": [0.36, 3.59, 6.43]}}, "gap_in_hse06_ev": 2.2, "gap_in_r2scan_ev": 1.2, "levels": [{"charges": "+2/+1", "above_valence_edge_in_hse06_ev": null, "below_conduction_edge_in_hse06_ev": null, "notes_on_hse06": ["Here there is no value, as a carrier is spread over the cell at charge +2 and +1.", "Here charge +2 is the lowest of those tried in some or all of the gap, with a spread electron, so the defect probably ionises further. That state's energy and range are rough."]}, {"charges": "+1/0", "above_valence_edge_in_hse06_ev": null, "below_conduction_edge_in_hse06_ev": null, "notes_on_hse06": ["Here there is no value, as a carrier is spread over the cell at charge +1 and 0."]}, {"charges": "0/−1", "above_valence_edge_in_hse06_ev": null, "below_conduction_edge_in_hse06_ev": null, "notes_on_hse06": ["Here there is no value, as a carrier is spread over the cell at charge 0 and −1."]}, {"charges": "−1/−2", "above_valence_edge_in_hse06_ev": null, "below_conduction_edge_in_hse06_ev": null, "notes_on_hse06": ["Here there is no value, as a carrier is spread over the cell at charge −1."]}], "vertical_levels": [{"from_charge": "−2", "to_charge": "−1", "above_valence_edge_in_hse06_ev": 1.53, "below_conduction_edge_in_hse06_ev": 0.67}], "states_in_hse06": [{"charge": "+2", "unpaired_electrons": 0, "carriers": "some spread over the cell", "lowest_of_the_charges_tried_at_fermi_levels": "throughout the gap", "bonds_of_the_added_C": "O at 1.26, O at 1.28, O at 1.29 Å", "new_bonds_between_anions": ["O52–C105 at 1.26 Å", "O75–C105 at 1.29 Å", "O85–C105 at 1.28 Å"], "shortest_new_or_shortened_unbridged_contacts_between_the_films_cations": ["In8–In18 at 2.91 Å"], "unpaired_electrons_tried_in_either_method": [0, 2], "starts": {"HSE06": 2, "r²SCAN": 18}, "largest_force_ev_per_angstrom": 0.036, "relaxed_positions_of_atoms_that_moved_over_0.15_angstrom": {"In1": [0.29, 8.76, 3.52], "In2": [3.07, 8.29, 10.32], "In3": [1.18, 5.78, 9.4], "In5": [7.85, 6.42, 6.73], "In6": [1.27, 10.72, 9.98], "In7": [0.79, 6.0, 1.66], "In8": [0.88, 3.69, 4.8], "In9": [8.48, 1.35, 9.31], "In10": [11.15, 0.89, 7.82], "In11": [6.24, 6.43, 9.99], "In12": [6.28, 3.38, 8.74], "In13": [3.64, 3.4, 2.51], "In14": [5.86, 6.33, 3.5], "In15": [4.39, 3.26, 5.48], "In16": [9.42, 10.73, 0.92], "In18": [9.82, 3.67, 6.7], "In19": [9.34, 5.99, 3.61], "In20": [6.72, 4.11, 1.05], "In21": [2.5, 0.5, 5.31], "In23": [6.17, 9.57, 0.57], "In24": [8.78, 7.57, 0.79], "In26": [7.81, 8.88, 3.81], "In27": [1.29, 2.75, 11.09], "In28": [4.71, 1.18, 0.31], "In29": [7.7, 9.43, 8.71], "In30": [1.57, 0.52, 2.15], "In32": [10.56, 7.98, 9.16], "In33": [3.69, 5.29, 11.28], "In34": [4.3, 6.09, 7.53], "In35": [2.82, 6.6, 4.54], "In36": [7.49, 3.47, 4.53], "In38": [3.41, 8.99, 2.25], "In39": [10.0, 3.06, 2.13], "In41": [3.04, 2.83, 8.37], "In42": [10.06, 9.29, 6.24], "O44": [10.38, 7.06, 2.07], "O45": [2.0, 6.59, 11.21], "O46": [11.77, 1.96, 3.27], "O47": [0.23, 10.09, 8.22], "O48": [2.77, 2.29, 6.43], "O49": [2.89, 4.49, 4.34], "O50": [7.84, 5.78, 0.09], "O51": [9.18, -0.09, 7.76], "O52": [0.95, 6.27, 5.56], "O53": [3.63, 10.44, 6.32], "O54": [8.2, 10.77, 10.31], "O55": [9.06, 1.28, 2.45], "O56": [1.52, 1.58, 9.19], "O57": [5.79, 4.7, 4.78], "O61": [1.45, 7.76, 8.77], "O62": [9.02, 8.03, 7.66], "O63": [8.15, 4.53, 8.04], "O64": [9.65, 7.89, 4.58], "O65": [3.71, 1.81, 3.94], "O66": [4.6, 8.09, 0.71], "O67": [3.03, 9.94, 8.95], "O68": [5.48, 10.57, 10.12], "O70": [5.58, 2.41, 1.82], "O73": [4.94, 5.13, 1.95], "O74": [2.86, 1.84, 1.03], "O75": [2.07, 5.38, 7.28], "O76": [2.21, 4.41, 1.41], "O77": [8.16, 4.11, 2.65], "O78": [4.56, 1.84, 9.39], "O80": [4.67, 4.04, 7.49], "O81": [2.12, 9.91, 0.56], "O82": [7.65, 6.96, 2.7], "O83": [4.08, 6.61, 9.51], "O84": [-0.45, 10.5, 2.65], "O85": [11.07, 5.5, 7.45], "O88": [10.07, 2.57, 8.56], "O89": [10.94, 4.62, 3.23], "O91": [2.34, 4.13, 9.81], "O92": [10.7, 3.88, 0.35], "O94": [10.1, 8.79, 10.96], "O95": [6.24, 6.69, 7.93], "O96": [7.29, 8.14, 10.31], "O98": [7.89, 9.43, 1.76], "O99": [5.01, -0.37, 1.93], "O100": [0.85, 9.09, 5.6], "O101": [5.47, 4.47, 10.4], "O102": [0.42, 0.72, 5.83], "O103": [10.42, 6.06, 10.01], "O104": [2.2, 10.3, 3.41], "C105": [0.99, 5.82, 6.73]}}, {"charge": "+1", "unpaired_electrons": 1, "carriers": "some spread over the cell", "bonds_of_the_added_C": "O at 1.26, O at 1.28, O at 1.29 Å", "new_bonds_between_anions": ["O52–C105 at 1.26 Å", "O75–C105 at 1.30 Å", "O85–C105 at 1.28 Å"], "shortest_new_or_shortened_unbridged_contacts_between_the_films_cations": ["In8–In18 at 2.90 Å"], "atoms_with_most_spin": [{"atom": "In35", "spin": 0.13, "from_the_added_atom_angstrom": 3.0, "bonds": "O at 2.10, O at 2.17, O at 2.18, O at 2.22, O at 2.23 Å"}], "unpaired_electrons_tried_in_either_method": [1, 3], "starts": {"HSE06": 4, "r²SCAN": 22}, "largest_force_ev_per_angstrom": 0.032, "relaxed_positions_of_atoms_that_moved_over_0.15_angstrom": {"In1": [0.31, 8.75, 3.53], "In2": [3.08, 8.28, 10.28], "In3": [1.19, 5.8, 9.37], "In5": [7.86, 6.41, 6.72], "In6": [1.28, 10.72, 9.97], "In7": [0.82, 6.0, 1.68], "In8": [0.88, 3.69, 4.79], "In9": [8.48, 1.35, 9.31], "In10": [11.15, 0.89, 7.81], "In11": [6.21, 6.44, 9.97], "In12": [6.29, 3.39, 8.72], "In13": [3.64, 3.39, 2.5], "In14": [5.84, 6.34, 3.52], "In15": [4.4, 3.28, 5.46], "In16": [9.42, 10.72, 0.91], "In18": [9.84, 3.68, 6.68], "In19": [9.34, 5.98, 3.59], "In20": [6.72, 4.13, 1.04], "In21": [2.5, 0.53, 5.29], "In23": [6.18, 9.58, 0.56], "In24": [8.78, 7.55, 0.8], "In26": [7.82, 8.86, 3.81], "In27": [1.28, 2.76, 11.06], "In28": [4.71, 1.19, 0.3], "In29": [7.69, 9.43, 8.69], "In30": [1.56, 0.51, 2.14], "In32": [10.55, 7.99, 9.15], "In33": [3.68, 5.28, 11.25], "In34": [4.31, 6.11, 7.45], "In35": [2.92, 6.57, 4.54], "In36": [7.51, 3.45, 4.5], "In38": [3.41, 9.0, 2.22], "In39": [10.01, 3.04, 2.11], "In40": [10.19, 0.77, 4.2], "In41": [3.04, 2.84, 8.35], "In42": [10.05, 9.28, 6.24], "O43": [4.46, 7.95, 3.74], "O44": [10.39, 7.05, 2.06], "O45": [2.01, 6.59, 11.2], "O46": [11.76, 1.95, 3.26], "O47": [0.22, 10.1, 8.21], "O48": [2.76, 2.32, 6.4], "O49": [2.87, 4.42, 4.29], "O50": [7.83, 5.79, 0.07], "O51": [9.17, -0.08, 7.75], "O52": [0.99, 6.28, 5.5], "O53": [3.63, 10.51, 6.32], "O54": [8.2, 10.77, 10.31], "O55": [9.06, 1.26, 2.44], "O56": [1.53, 1.59, 9.18], "O57": [5.82, 4.66, 4.73], "O61": [1.45, 7.8, 8.78], "O62": [9.02, 8.03, 7.66], "O63": [8.16, 4.53, 8.02], "O64": [9.66, 7.87, 4.57], "O65": [3.73, 1.78, 3.92], "O66": [4.61, 8.1, 0.66], "O67": [3.04, 9.96, 8.95], "O68": [5.49, 10.59, 10.1], "O70": [5.59, 2.42, 1.8], "O73": [4.94, 5.14, 1.93], "O74": [2.86, 1.84, 1.02], "O75": [2.02, 5.42, 7.28], "O76": [2.2, 4.41, 1.38], "O77": [8.18, 4.09, 2.62], "O78": [4.56, 1.86, 9.38], "O80": [4.68, 4.04, 7.47], "O81": [2.13, 9.9, 0.55], "O82": [7.64, 6.94, 2.7], "O83": [4.06, 6.6, 9.45], "O84": [-0.45, 10.48, 2.65], "O85": [11.03, 5.6, 7.38], "O88": [10.07, 2.58, 8.56], "O89": [10.95, 4.61, 3.21], "O91": [2.34, 4.14, 9.79], "O92": [10.68, 3.86, 0.33], "O94": [10.09, 8.77, 10.96], "O95": [6.25, 6.69, 7.92], "O96": [7.28, 8.14, 10.3], "O98": [7.89, 9.42, 1.76], "O99": [5.02, -0.36, 1.91], "O100": [0.84, 9.12, 5.6], "O101": [5.47, 4.48, 10.38], "O102": [0.44, 0.75, 5.82], "O103": [10.43, 6.06, 9.98], "O104": [2.19, 10.3, 3.4], "C105": [0.96, 5.87, 6.69]}}, {"charge": "0", "unpaired_electrons": 0, "carriers": "some spread over the cell", "bonds_of_the_added_C": "O at 1.26, O at 1.27, O at 1.30 Å", "new_bonds_between_anions": ["O52–C105 at 1.26 Å", "O75–C105 at 1.30 Å", "O85–C105 at 1.27 Å"], "shortest_new_or_shortened_unbridged_contacts_between_the_films_cations": ["In8–In18 at 2.88 Å", "In34–In35 at 2.90 Å"], "other_minima": [{"uncorrected_energy_over_this_in_hse06_ev": 0.52, "unpaired_electrons": 0}], "unpaired_electrons_tried_in_either_method": [0, 2], "starts": {"HSE06": 5, "r²SCAN": 36}, "largest_force_ev_per_angstrom": 0.026, "relaxed_positions_of_atoms_that_moved_over_0.15_angstrom": {"In1": [0.34, 8.73, 3.6], "In2": [3.09, 8.28, 10.27], "In3": [1.23, 5.85, 9.37], "In6": [1.27, 10.73, 10.02], "In7": [0.89, 6.02, 1.77], "In8": [0.88, 3.68, 4.84], "In9": [8.48, 1.37, 9.34], "In10": [11.13, 0.91, 7.83], "In11": [6.16, 6.47, 9.94], "In12": [6.28, 3.41, 8.71], "In13": [3.63, 3.39, 2.48], "In14": [5.8, 6.35, 3.54], "In15": [4.36, 3.33, 5.44], "In16": [9.42, 10.69, 0.95], "In18": [9.82, 3.69, 6.67], "In19": [9.35, 5.96, 3.6], "In20": [6.71, 4.16, 1.04], "In21": [2.47, 0.6, 5.29], "In23": [6.17, 9.58, 0.57], "In24": [8.76, 7.53, 0.83], "In26": [7.8, 8.84, 3.83], "In27": [1.28, 2.76, 11.05], "In28": [4.71, 1.19, 0.3], "In29": [7.65, 9.47, 8.72], "In30": [1.57, 0.49, 2.17], "In32": [10.52, 7.98, 9.17], "In33": [3.68, 5.28, 11.21], "In34": [4.32, 6.13, 7.26], "In35": [3.0, 6.52, 4.72], "In36": [7.51, 3.4, 4.44], "In37": [2.09, 9.23, 7.26], "In38": [3.39, 8.96, 2.23], "In39": [10.02, 3.02, 2.1], "In40": [10.18, 0.75, 4.22], "In41": [3.04, 2.85, 8.33], "In42": [10.0, 9.29, 6.27], "O43": [4.51, 8.0, 3.73], "O44": [10.41, 7.04, 2.09], "O45": [2.03, 6.6, 11.24], "O46": [11.76, 1.92, 3.3], "O47": [0.19, 10.13, 8.27], "O48": [2.63, 2.46, 6.36], "O49": [2.8, 4.35, 4.2], "O50": [7.83, 5.8, 0.04], "O51": [9.15, -0.07, 7.75], "O52": [0.93, 6.32, 5.42], "O53": [3.59, 10.7, 6.37], "O54": [8.25, 10.77, 10.32], "O55": [9.05, 1.25, 2.46], "O56": [1.53, 1.59, 9.19], "O57": [5.8, 4.56, 4.54], "O61": [1.42, 7.87, 8.83], "O62": [8.97, 8.06, 7.69], "O63": [8.16, 4.53, 8.01], "O64": [9.63, 7.86, 4.59], "O65": [3.73, 1.78, 3.93], "O66": [4.61, 8.09, 0.63], "O67": [3.05, 10.03, 9.02], "O68": [5.55, 10.62, 10.1], "O70": [5.58, 2.43, 1.81], "O72": [3.55, 7.97, 6.5], "O73": [4.92, 5.17, 1.9], "O74": [2.85, 1.82, 1.02], "O75": [1.71, 5.47, 7.31], "O76": [2.19, 4.39, 1.35], "O77": [8.2, 4.08, 2.58], "O78": [4.55, 1.89, 9.41], "O80": [4.69, 3.98, 7.46], "O81": [2.12, 9.87, 0.6], "O82": [7.63, 6.91, 2.72], "O83": [4.01, 6.58, 9.36], "O84": [-0.45, 10.44, 2.68], "O85": [10.76, 5.85, 7.19], "O86": [6.24, 9.92, 7.23], "O88": [10.05, 2.59, 8.56], "O89": [10.94, 4.58, 3.22], "O91": [2.34, 4.15, 9.77], "O92": [10.65, 3.8, 0.3], "O93": [8.61, 5.03, 5.34], "O94": [10.07, 8.73, 11.0], "O95": [6.25, 6.65, 7.89], "O96": [7.26, 8.15, 10.31], "O98": [7.87, 9.4, 1.78], "O99": [5.0, -0.36, 1.91], "O100": [0.78, 9.16, 5.66], "O101": [5.47, 4.5, 10.37], "O102": [0.42, 0.79, 5.84], "O103": [10.46, 6.02, 9.94], "O104": [2.19, 10.29, 3.44], "C105": [0.74, 5.99, 6.63]}}, {"charge": "−1", "unpaired_electrons": 1, "carriers": "some spread over the cell", "bonds_of_the_added_C": "O at 1.26, O at 1.27, O at 1.30 Å", "new_bonds_between_anions": ["O52–C105 at 1.26 Å", "O75–C105 at 1.30 Å", "O85–C105 at 1.27 Å"], "shortest_new_or_shortened_unbridged_contacts_between_the_films_cations": ["In8–In18 at 2.88 Å"], "atoms_with_most_spin": [{"atom": "In12", "spin": 0.03, "from_the_added_atom_angstrom": 6.3, "bonds": "O at 2.10, O at 2.12, O at 2.15, O at 2.29, O at 2.30, O at 2.41 Å"}], "other_minima": [{"uncorrected_energy_over_this_in_hse06_ev": 1.15, "unpaired_electrons": 1, "carriers": "on or beside the defect"}, {"uncorrected_energy_over_this_in_hse06_ev": 1.29, "unpaired_electrons": 1, "carriers": "on or beside the defect"}], "unpaired_electrons_tried_in_either_method": [1], "starts": {"HSE06": 3, "r²SCAN": 23}, "largest_force_ev_per_angstrom": 0.035, "relaxed_positions_of_atoms_that_moved_over_0.15_angstrom": {"In1": [0.34, 8.71, 3.58], "In2": [3.08, 8.27, 10.26], "In3": [1.22, 5.83, 9.37], "In5": [7.87, 6.41, 6.72], "In6": [1.27, 10.72, 10.02], "In7": [0.88, 6.0, 1.76], "In8": [0.88, 3.65, 4.84], "In9": [8.47, 1.36, 9.33], "In10": [11.14, 0.89, 7.82], "In11": [6.16, 6.45, 9.94], "In12": [6.28, 3.41, 8.71], "In13": [3.63, 3.37, 2.48], "In14": [5.78, 6.35, 3.56], "In15": [4.36, 3.3, 5.43], "In16": [9.42, 10.69, 0.95], "In18": [9.83, 3.68, 6.68], "In19": [9.34, 5.94, 3.6], "In20": [6.7, 4.15, 1.06], "In21": [2.48, 0.57, 5.29], "In23": [6.16, 9.57, 0.57], "In24": [8.76, 7.53, 0.84], "In26": [7.8, 8.83, 3.83], "In27": [1.28, 2.75, 11.05], "In28": [4.73, 1.2, 0.3], "In29": [7.67, 9.45, 8.72], "In30": [1.56, 0.49, 2.17], "In32": [10.52, 7.98, 9.18], "In33": [3.68, 5.26, 11.22], "In34": [4.3, 6.12, 7.29], "In35": [3.02, 6.5, 4.67], "In36": [7.52, 3.4, 4.46], "In37": [2.1, 9.21, 7.26], "In38": [3.39, 8.97, 2.23], "In39": [10.02, 3.01, 2.11], "In40": [10.17, 0.73, 4.22], "In41": [3.04, 2.83, 8.33], "In42": [10.02, 9.25, 6.27], "O43": [4.55, 8.07, 3.71], "O44": [10.41, 7.03, 2.09], "O45": [2.02, 6.59, 11.23], "O46": [11.74, 1.92, 3.28], "O47": [0.2, 10.12, 8.25], "O48": [2.64, 2.43, 6.36], "O49": [2.79, 4.3, 4.21], "O50": [7.82, 5.8, 0.05], "O51": [9.15, -0.07, 7.76], "O52": [0.97, 6.28, 5.44], "O53": [3.63, 10.66, 6.35], "O54": [8.25, 10.77, 10.32], "O55": [9.04, 1.24, 2.47], "O56": [1.53, 1.58, 9.19], "O57": [5.82, 4.56, 4.59], "O61": [1.42, 7.85, 8.83], "O62": [8.97, 8.04, 7.69], "O63": [8.18, 4.52, 8.01], "O64": [9.64, 7.84, 4.59], "O65": [3.73, 1.75, 3.93], "O66": [4.6, 8.09, 0.63], "O67": [3.05, 10.01, 9.01], "O68": [5.55, 10.61, 10.1], "O70": [5.59, 2.42, 1.83], "O72": [3.57, 7.94, 6.52], "O73": [4.91, 5.15, 1.91], "O74": [2.85, 1.81, 1.02], "O75": [1.84, 5.47, 7.32], "O76": [2.19, 4.38, 1.35], "O77": [8.21, 4.07, 2.6], "O78": [4.55, 1.89, 9.41], "O80": [4.67, 4.0, 7.45], "O81": [2.11, 9.86, 0.59], "O82": [7.62, 6.9, 2.72], "O83": [4.01, 6.57, 9.37], "O84": [-0.46, 10.43, 2.67], "O85": [10.88, 5.77, 7.27], "O88": [10.07, 2.57, 8.57], "O89": [10.95, 4.57, 3.22], "O91": [2.33, 4.14, 9.77], "O92": [10.65, 3.8, 0.31], "O93": [8.64, 5.02, 5.36], "O94": [10.07, 8.73, 11.01], "O95": [6.23, 6.62, 7.89], "O96": [7.25, 8.14, 10.3], "O98": [7.86, 9.4, 1.78], "O99": [5.01, -0.36, 1.91], "O100": [0.8, 9.14, 5.64], "O101": [5.46, 4.48, 10.38], "O102": [0.42, 0.78, 5.83], "O103": [10.45, 6.03, 9.97], "O104": [2.18, 10.27, 3.43], "C105": [0.84, 5.95, 6.65]}}, {"charge": "−2", "unpaired_electrons": 0, "formation_energy_in_r2scan_ev": 10.93, "correction_included_in_hse06_ev": 0.31, "bonds_of_the_added_C": "In at 2.12, In at 2.12, In at 2.12, In at 2.12 Å", "unpaired_electrons_tried_in_either_method": [0], "starts": {"HSE06": 1, "r²SCAN": 15}, "largest_force_ev_per_angstrom": 0.025, "relaxed_positions_of_atoms_that_moved_over_0.15_angstrom": {"In3": [0.93, 5.31, 7.32], "In5": [8.04, 6.42, 7.02], "In6": [0.9, 10.55, 9.87], "In9": [8.45, 1.32, 9.44], "In10": [11.17, 1.45, 7.56], "In13": [3.57, 3.67, 2.13], "In17": [5.27, 0.84, 3.42], "In18": [9.33, 3.68, 6.92], "In21": [2.54, 0.2, 5.32], "In22": [7.34, 0.55, 6.12], "In29": [7.86, 9.4, 8.75], "In33": [3.12, 5.49, 10.47], "In37": [2.12, 8.58, 7.25], "In38": [3.49, 8.5, 2.09], "In41": [2.98, 2.66, 8.34], "O47": [0.36, 9.51, 8.09], "O48": [2.93, 1.99, 6.43], "O49": [2.86, 4.34, 3.95], "O51": [9.51, 0.03, 8.05], "O53": [4.04, 10.59, 6.11], "O56": [1.38, 1.42, 9.12], "O59": [8.73, 10.46, 5.15], "O61": [1.35, 7.0, 8.39], "O62": [9.09, 8.15, 7.67], "O63": [7.66, 4.33, 8.01], "O65": [3.25, 1.45, 3.7], "O67": [3.01, 9.81, 8.62], "O69": [8.59, 2.17, 5.44], "O71": [1.93, 7.26, 2.96], "O78": [4.47, 1.65, 9.45], "O80": [4.65, 3.85, 7.65], "O81": [2.48, 10.5, 0.16], "O85": [9.88, 5.66, 8.22], "O86": [6.44, 9.85, 7.26], "O88": [9.83, 2.7, 8.89], "O90": [7.47, 2.83, 10.52], "O91": [1.96, 4.14, 9.36], "O93": [8.61, 5.17, 5.42], "O94": [10.49, 9.04, 10.64], "O97": [5.8, 2.15, 4.96], "O100": [1.4, 9.25, 5.46], "O102": [0.39, 0.49, 5.79], "O104": [2.32, 10.01, 2.99], "C105": [0.2, 3.51, 6.47]}}]}